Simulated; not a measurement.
{"formula": "HgTe", "space_group": "P3_221", "property": "point defect", "of": {"defect": "Hg vacancy"}, "method": {"name": "HSE06 supercell at one k-point, with the atoms held where r²SCAN+rVV10 left them after a search in PBEsol, and corrected for its size", "program": "VASP 6.6.1, with our DFT code for the band gap and the permittivities, and pydefect 0.10.1 for the correction", "known_error": "This sort of defect wasn't checked systematically, but donors' levels deeper than 0.1 eV were 0.3 eV from measured ones on average, and anion vacancies' 0.5 eV."}, "notes": ["Charges from +2 to −2 were calculated, in a supercell of 54 atoms whose images lie 13.0 Å apart. There, at one mean-value k-point, away from Γ, VASP relaxed 22 defect structures with PBEsol, and then, with r²SCAN+rVV10, the best at each charge that the defect held. A relaxation stops, often at its first step in the second functional, once it is predicted to gain under 4 meV more in the first or 8 meV in the second, and that gain is counted. One that runs out of steps may have up to 50 meV left. The size correction (after Kumagai and Oba) uses a static permittivity of 28 to 42 by axis.", "Only the nearest neighbours are listed, so longer bonds may be left out.", "The remaining notes are on the crystal's structure and ground state.", "Without spin–orbit coupling, a narrow gap in r²SCAN+rVV10 of a compound of Sb, Te, Hg or Tl can be too wide as well as too narrow."], "caution": "Some of these results are doubtful; see the notes after them.", "values": {"host_band_gap_eV": 0.95, "stable_charges": [2, 0, -2], "further_charges_may_be_stable": true, "transition_levels": [{"charges": "+2/0", "above_valence_band_eV": 0.07, "below_conduction_band_eV": 0.88}, {"charges": "0/-2", "above_valence_band_eV": 0.37, "below_conduction_band_eV": 0.59}]}, "structure": {"cell": {"a": 4.558, "c": 10.284}, "sites": [["Hg", "3a", 0.3374, 0, "2/3"], ["Te", "3b", 0.4695, 0, "1/6"]], "relaxed_in": "r²SCAN+rVV10", "starting_structure": "a calculated one from the Materials Project"}, "ground_state": {"method": "r²SCAN+rVV10", "program": "our DFT code", "energy_above_hull_meV_per_atom": 9, "magnetic_order": "none"}, "notes_on_the_results": {"notes": ["VASP then ran HSE06 on four of the defect's structures and on the perfect cell, with the atoms held. Those are the states that were stable in r²SCAN or might become so. The valence-band top is the perfect cell's highest level, moved by r²SCAN's step from its k-point to the true top, and the gap of 1.0 eV is HSE06's by our DFT code. These values leave out spin–orbit coupling, which narrows the ground state's gap by 0.04 eV.", "A hybrid can put a charge's structures and spins in another order than r²SCAN+rVV10 does, and tends to favour bonds between anions. So any other one that r²SCAN+rVV10 had relaxed was to be repeated too, if by r²SCAN+rVV10's differences of energy it would come within 0.2 eV of being stable in HSE06, within 0.5 eV at a charge that HSE06 hadn't yet run, or within 0.8 eV where it has more such bonds than r²SCAN+rVV10's choice. That added three runs, at a charge of +2, +1 and 0, but none of them changes the stable states.", "As the Fermi level rises through the gap, the defect's charge goes from +2 to 0, then −2. (+2/0) lies 0.07 eV above the valence-band top and 0.88 eV below the conduction-band bottom. It takes more than one electron at once, and there the charge +1 lies at most 0.07 eV higher (which is what a free hole adds to the charge of 0), so the size of any negative U isn't known. (0/−2) lies 0.37 eV above the valence-band top and 0.59 eV below the conduction-band bottom. It takes more than one electron at once (negative U), and there the charge −1 lies 0.33 eV higher.", "Counting from the valence-band top, the study from r²SCAN+rVV10's energies, in the same gap, has (0/−2) at 0.28 eV.", "At a charge of −2, its 4 nearest Te (at first 2.73 to 3.19 Å away) move about 0.15 Å inwards. At a charge of 0, one Hg atom nearby moves 1.2 Å towards the site, and then has 4 Te at 2.70 to 3.24 Å, while 2 other Hg atoms move 0.8 to 1.0 Å, and two Te have formed a bond of 2.79 Å. At a charge of +2, one Te atom nearby moves 2.5 Å, into the empty site, and then has 2 Te at 2.76 to 2.81 Å.", "At a charge of 0 or above, the vacancy's holes can bond the anions around it in many ways. So further starting structures brought those anions together, or moved one towards the empty site. The most promising new structures, if any, were also relaxed in r²SCAN+rVV10, and count where it finds them clearly lower. A still lower one isn't ruled out. That near the valence-band top, and at so high a charge, (+2/0) may not lie in the gap at all, given the error of the correction for the cell's size.", "The remaining notes are on the crystal's structure and ground state.", "The crystal lies 9 meV per atom above another structure of this formula, a measured one (COD 1537778) in space group F-43m."]}, "run_times": {"this_property": ["Our DFT code, r²SCAN single point, 2 runs (6 atoms): 9 s (75 k-points) and 18 s (243 k-points) on 4 vCPUs (Intel Xeon Platinum 8488C).", "Our DFT code, r²SCAN single point with band energies, 3 runs (6 atoms, 144 k-points): from 12 s (bands at 18 k-points) to 29 s (bands at 113 k-points) on 4 vCPUs, summing to 59 s.", "Our DFT code, HSE06 single point with band energies (6 atoms, 108 k-points, bands at 4 k-points): 56 s on 16 vCPUs (AMD EPYC).", "Our DFT code, r²SCAN DFPT Γ-point phonons, permittivity and Born charges with their ground state (6 atoms, 144 k-points, 576-point k-mesh for the density and further k-points of its own for the field's response): 76 s on 16 vCPUs (AMD EPYC).", "pydefect, finite-size charge corrections, 24 runs: 2 to 3 s each on 4 vCPUs, summing to 56 s.", "Its runs, timed or not, include those on the perfect crystal, and the semilocal search for the defect's structures."]}}